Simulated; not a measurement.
{"formula": "Zn3BeS4", "space_group": "I-42m", "property": "barrier to an ion's migration", "of": {"ion": "Zn", "charge": 2, "mechanism": "interstitial", "path": "the easiest"}, "method": {"name": "HSE06 in a supercell, on paths from nudged elastic bands in the learned potential PET-MAD", "program": "The DFT code, with UPET 0.3.1 and ASE 3.30 for the paths", "known_error": "In our tests on 21 barriers of charged defects in insulators, nearly all of them vacancies, HSE06 missed the measured one by 0.16 eV on average and was too low in 17, where r²SCAN missed by 0.13 eV."}, "notes": ["The barrier is the least energy, above the lowest form of one isolated interstitial, at which the hops that were found join into an endless path. The energy to make the interstitial, its binding to other defects, and zero-point motion are left out.", "The supercell has 64 atoms and repeats every 10.5 Å, with the crystal's lattice held. The interstitial is made by adding Zn²⁺, against a uniform background charge, so no polaron goes with it. The lattice is r²SCAN's, and HSE06's own could give another barrier. The potential has no notion of charge, so its own energies may be those of another charge.", "The potential's own figures and the hops' lengths come from structures that the learned potential PET-MAD relaxed and DFT didn't. The potential was trained on r²SCAN, and has no notion of charge.", "HSE06 samples the supercell's whole zone with one special k-point.", "Within one search, any second potential only recalculates the energies, with no atom moved, and its figures aren't given here.", "The search follows a limited number of forms and hops, and can miss a lower path.", "Fixed settings of the search for hops, unless a run says otherwise: BFGS relaxes the defect's forms to 0.015 eV/Å or for 150 steps, whichever comes first. Each hop is first relaxed halfway along, in up to 5 of the roomiest ways past the atoms in between. Only hops that may bear on a barrier, and a few more, get a band, by one of those ways. Another way gets one only if its middle lies below that band's top, so a lower way can be missed. A band starts with 5 to 9 images between its ends, and has springs of 1 eV/Å² and the improved tangent. FIRE moves it to 0.3 eV/Å or for 25 steps, and then, with its top image climbing and looser limits for the others, to 0.04 eV/Å or for 80 steps. A band that passes a resting place is split there. A top image that hasn't settled is then moved on its own, by BFGS. A hop is given up if its ends relax to other places, if over 0.12 eV/Å is left on its top image, or if an atom jumps over 2.2 Å between images. In a larger cell BFGS relaxes each form and saddle to 0.01 eV/Å or for 110 steps, with a saddle kept from moving along its unstable mode, or along its band if none is found. It counts as lost there if its fastest atom's distance to one of its 4 nearest neighbours changes by over 0.3 Å. Any band still running 120 minutes into the search is stopped, and so is any relaxation at 180 minutes.", "Fixed settings of the denser bands in PET-MAD: up to 12 hops that still have no saddle, and may decide the easiest path or the barrier that was asked for, get such bands from two starts, and keep the lower. Those have 7 to 35 images between their ends, whatever number the run has set, and springs of 5 eV/Å². FIRE moves them whole for up to 250 steps, and only then do their top images climb, by BFGS. They are given up 220 minutes into the search, and in this potential the search's other two limits on time are 180 minutes longer than usual.", "Fixed settings of DFT's correction of a hop: it takes up to 10 quasi-Newton steps, which start from the potential's force constants and move no atom over 0.2 Å. They end once the next is predicted to change the energy by under 0.02 eV, or 0.06 after the last that is allowed, and that change is added. A saddle whose first forces reach 0.15 eV/Å (rms) is also tested by a step off it, if any step is left. HSE06 takes its own such steps after the semilocal functional's, from that one's geometry and force constants wherever it has settled the cell.", "The remaining notes are on the crystal's structure and ground state.", "The gap in r²SCAN is typically 20 to 30% too narrow, by our tests."], "caution": "Some of these results are doubtful; see the notes after them.", "structure": {"cell": {"a": 5.262, "c": 10.485}, "sites": [["Zn", "2a", 0, 0, 0], ["Zn", "4d", 0, 0.5, 0.25], ["Be", "2b", 0, 0, 0.5], ["S", "8i", 0.2329, 0.2329, 0.382]], "relaxed_in": "r²SCAN", "starting_structure": "a calculated one from the Alexandria database"}, "values": {"barrier_eV": 0.67, "path_crosses_the_crystal": "in the ab plane", "hops_calculated_in_DFT": [{"between": "form A and form C", "length_Å": 2.26, "direction": "along ⟨221⟩", "saddle_above_the_lowest_form_eV": 0.67}, {"between": "form B and form C", "length_Å": 2.31, "direction": "along ⟨221⟩", "saddle_above_the_lowest_form_eV": 0.73}, {"between": "form C and form C", "atoms_move_by_Å": [2.3, 2.3], "saddle_above_the_lowest_form_eV": 0.74}, {"between": "form C and form C", "atoms_move_by_Å": [2.29, 2.29], "saddle_above_the_lowest_form_eV": 0.82}, {"between": "form C and form C", "atoms_move_by_Å": [2.29, 2.29], "saddle_above_the_lowest_form_eV": 0.93}], "energy_above_the_lowest_form_eV": {"form A": 0.0, "form B": 0.11, "form C": 0.5}, "neighbours_of_the_moving_ion": {"at_the_limiting_saddle": "3 S at 2.26 Å and 1 Be at 2.43 Å", "nearest_other_atom_there": "Zn at 2.52 Å", "nearest_S_there_had_they_not_moved": "2.19 to 2.28 Å"}, "by_the_learned_potential_alone": {"barrier_without_size_correction_eV": null, "energies_along_the_limiting_hop_without_size_correction_eV": [0.0, 0.19, 0.54, 0.67, 0.64, 0.49, 0.4], "limiting_hop_bows_by_Å": 0.0}}, "ground_state": {"method": "r²SCAN", "program": "dft", "energy_above_hull_meV_per_atom": 12, "magnetic_order": "none"}, "notes_on_the_results": {"notes": ["As the potential relaxes it in this supercell, without DFT, the interstitial can rest in several forms. Form A is at (0.00, 0.50, 0.50), with 4 S at 2.29 Å, 2 Be at 2.73 Å and 4 Zn at 2.80 Å. Form B, which is 0.17 eV higher, is at (0.00, 0.00, 0.24), with 4 S at 2.32 Å, 1 Be at 2.80 Å and 5 Zn at 2.73 to 2.80 Å. Form C, which is 0.40 eV higher, is at (0.25, 0.25, 0.12), with 1 Be at 2.42 Å, 6 S at 2.53 to 2.75 Å and 3 Zn at 2.50 Å.", "The barrier isn't corrected for the strain between the defect and its periodic copies, which is often worth 0.1 eV. The potential's correction, from a cell of 320 atoms (19.7 Å), wasn't applied, since its energies shift there against each other by up to 0.27 eV, which is more than strain would explain, so the cell's size may matter more than usual. The potential's own barrier is about the same in both cells, at 0.67 and 0.72 eV.", "For comparison, r²SCAN by the DFT code puts the limiting saddle 0.63 eV above the same form of the interstitial, in the same supercell, where HSE06 has 0.67.", "On the interstitial as r²SCAN had relaxed it, HSE06 found forces of 0.12 eV/Å (rms), and took 1 step, which moved atoms by up to 0.02 Å. On the saddle as r²SCAN had relaxed it, HSE06 found forces of 0.14 eV/Å (rms), and took 1 step, which moved atoms by up to 0.05 Å.", "Of 7 candidate hops, the potential has a finished band for each. With no correction for the cell's size, it has the limiting hop's top at 0.67 eV. The lowest hops that this calculation left to the potential are one from form B to form C, of 2.26 Å along ⟨221⟩, with its top at 0.72 eV; one from form C to form C, in which 2 atoms move together, by 2.30 and 2.30 Å, at 0.79 eV.", "HSE06's barrier was sought only for the easiest path. In the semilocal functional, the easiest path takes 0.63 eV, and joining hops into one network in all three directions takes 0.68 eV, by a calculation that rests partly on structures which only the potential relaxed.", "The potential's own barrier has no value, since the interstitial's forms shift against each other by 0.27 eV between supercells of 64 and 320 atoms. Taken as they stand, its energies give 0.67 eV in this supercell."]}, "run_times": {"this_property": ["HSE06 single point, 17 runs: from 7 s (8 atoms, 3×3×3 k-mesh) to 48 s (65 atoms, 1 k-point, charged cell) on 16 vCPUs (AMD EPYC), summing to 11 min.", "r²SCAN single point, 21 runs: from 5 s (8 atoms, 3×3×3 k-mesh) to 22 s (65 atoms, 1 k-point, charged cell) on 4 vCPUs (AMD EPYC), summing to 6.2 min.", "The learned potential PET-MAD, relaxations and nudged elastic bands for an interstitial's hops, then single points of the smaller cell in PET-OMat (65 atoms, at least 7 paths, minima and saddles relaxed again with 321 atoms): 3.9 min on 16 vCPUs (AMD EPYC).", "The learned potential PET-MAD, finite-difference Hessian to precondition DFT's steps, 8 runs (65 atoms): 36 to 42 s each on 4 vCPUs (Intel Xeon), summing to 5.1 min.", "Together these used 4.7 vCPU-hours."]}}